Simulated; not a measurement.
{"material": "PtIn₂ with Co on 3 of 7 Pt sites and Ga on 6 of 14 In sites", "family": "alloyed compounds of solder joints and wire bonds", "design": {"compound": "PtIn2", "pad_additive": "Co", "pad_percent": 40, "solder_additive": "Ga", "solder_percent": 40}, "method": "r²SCAN with PAW at 550 eV and 0.25 eV of Methfessel–Paxton smearing, on a k-mesh that stands for a block about 54 Å wide (80 Å for cells of up to eight atoms). The cell and atoms are relaxed within their starting symmetry, from a measured structure or a listed one that a learned potential may have relaxed. Additives sit where the learned potential PET-MAD, by relaxing candidates, finds them lowest. The elements and rivals were relaxed beforehand in the same way. Where a crystal has no moments and its bands overlap by under 0.4 eV, its gap is given too, in r²SCAN and HSE06, without spin–orbit coupling.", "check_against_measurements": {"summary": "For plain compounds the change of volume passed its check against diffraction, where differences between two missed by 1.6 percentage points (root mean square, 106 crystals), or 2.1 for those of Fe and Co (19). So did an additive's effect on it in alloys without Fe or Co, missing by 0.8 in 10 series. The heat was compared with calorimetry on 52 crystals, and on 11 additions, whose effects it missed by 3.7 kJ for each mole of atoms, against a bar of 2.5, and the energy above rivals is unchecked.", "properties": {"change of volume": {"bar": "missed, with an error in an additive's effect of 1.01 percentage points in alloys with Fe or Co, the only ones that missed, against a bar of 1 and 1.7 for predicting no change", "least_change_taken_as_resolved": "2.2 percentage points"}, "heat of reaction": {"bar": "missed, with an error in a change of 11 kJ for each mole of atoms, against a bar of 8 and 27 for predicting no change", "least_change_taken_as_resolved": "11.1 kJ/mol of atoms"}}}, "no_result": "The electrons did not reach self-consistency.", "run_times": ["search of arrangements with the learned potential PET-MAD (21 atoms): 94 s on 16 vCPUs (Intel Xeon).", "a step, with no result: 2,391 s on 16 vCPUs (Intel Xeon)."]}